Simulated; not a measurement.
{"material": "amorphous As₄₂Sb₁₇Se₂₉Te₁₂", "family": "selector and phase-change alloys", "design": {"base": "As", "second": "Sb", "second_percent": 17, "third": "Te", "third_percent": 12, "fourth": "Se", "fourth_percent": 29}, "nominal_atomic_percent": {"As": 42.0, "Sb": 17.0, "Se": 29.0, "Te": 12.0}, "method": "A learned potential (a NEP) cooled 6 melts of about 100 atoms (starting temperature 1200 K) at 0.7 K/ps, under 0.3 GPa, and another, PET-MAD, annealed them. r²SCAN+rVV10 then relaxed each glass's atoms and volume at 0 K. The melts were cooled under a load, which was chosen to bring six trial glasses near their measured densities. So fast a quench leaves more disorder than a real glass has, and the composition may really crystallise or unmix. VASP then calculated the cells in r²SCAN+rVV10 at one k-point, without spin. A cell counts as relaxed if no force is over 0.15 eV/Å. A learned potential proposes how the ions follow a strain or a field, and directions in which it slides are pinned. That can leave one cell's modulus a fifth too high. The moduli are Voigt's averages, an upper bound. Neighbours are counted within 0.4 Å of the sum of their covalent radii but not across four-membered rings, and their means are over the atoms. The mean bond length averages each kind of bond's median. The formation energy is from the elements' crystals and molecules, whose runs had their own cutoff and k-meshes, with no correction. The electrons' responses are plain r²SCAN's. The spectrum is of independent electrons on a finer mesh, with the empty bands raised by HSE06's shift. Tauc's line is fitted where α is 100,000 to 400,000 per cm. The index is at 1550 nm, from that spectrum alone. The index leaves out the defects' absorption, below the Tauc gap or under 0.25 eV in r²SCAN. A nearly gapless cell's index can be a fifth from the others'.", "check_against_measurements": {"summary": "Against measurements on chalcogenide films and glasses, this method's mean error, and its root-mean-square error in a change, were: density 3% low and 4% (32 cases, and 1 with no value); Young's modulus 14% low and 20% (32 cases); index 7% high and 11% (18 cases); dielectric constant κ 4% high and 24% (8 cases, and 2 with no value); Tauc gap 22% low and 29% (27 cases). Over amorphous materials of all sorts, they were 1% high and 2% for 50 bond lengths, and 1% high and 13% for 53 coordination numbers. Between like materials the Tauc gap did no better than predicting no change. There were too few cases to judge dielectric constant κ. No formation energy or thermal conductivity was compared.", "properties": {"density": {"bar": "met", "least_change_taken_as_resolved": "10%"}, "Young's modulus": {"bar": "missed, with an error in a change of 20%, against a bar of 13% and 44% for predicting no change", "least_change_taken_as_resolved": "22%"}, "refractive index": {"bar": "missed, with an error in a change of 11%, against a bar of 3.5% and 22% for predicting no change", "least_change_taken_as_resolved": "13%"}, "mean bond length": {"bar": "missed, with an error in a change of 2.7% among films, against a bar of 2% and 22% for predicting no change", "least_change_taken_as_resolved": "4%"}, "mean coordination number": {"bar": "missed, with an error in a change of 13% (15% among films), against a bar of 10% and 69% for predicting no change", "least_change_taken_as_resolved": "17%"}}, "failed": {"Tauc gap, between like materials": "an error in a change of 29%, against a bar of 9% and 24% for predicting no change"}}, "remarks": ["Tauc's line is fitted to the cells' mean r²SCAN spectrum of independent electrons, raised by that much, where α is 100,000 to 400,000 cm⁻¹."], "density_g_per_cm3": {"mean": 5.02, "standard_error": 0.033, "cells": 6}, "youngs_modulus_gpa": {"mean": 18.44, "standard_error": 0.877, "cells": 6}, "refractive_index": {"mean": 3.616, "standard_error": 0.067, "cells": 4}, "tauc_gap_ev": {"mean": 1.025, "standard_error": 0.025, "cells": 4}, "mean_coordination": {"mean": 2.643, "standard_error": 0.008, "cells": 6}, "mean_bond_length_angstrom": {"mean": 2.575, "standard_error": 0.003, "cells": 6}, "formation_energy_ev_per_atom": {"mean": 0.002, "standard_error": 0.002, "cells": 6}, "reuss_lower_bound_on_youngs_modulus_gpa": 16.156, "neighbours": {"As": {"As": {"number": 1.96, "median_distance_angstrom": 2.492}, "Sb": {"number": 0.198, "median_distance_angstrom": 2.717}, "Se": {"number": 0.563, "median_distance_angstrom": 2.422}, "Te": {"number": 0.306, "median_distance_angstrom": 2.636}}, "Sb": {"As": {"number": 0.49, "median_distance_angstrom": 2.717}, "Sb": {"number": 0.078, "median_distance_angstrom": 2.962}, "Se": {"number": 2.02, "median_distance_angstrom": 2.625}, "Te": {"number": 0.569, "median_distance_angstrom": 2.868}}, "Se": {"As": {"number": 0.816, "median_distance_angstrom": 2.422}, "Sb": {"number": 1.184, "median_distance_angstrom": 2.625}, "Te": {"number": 0.023, "median_distance_angstrom": 2.603}}, "Te": {"As": {"number": 1.069, "median_distance_angstrom": 2.636}, "Sb": {"number": 0.806, "median_distance_angstrom": 2.868}, "Se": {"number": 0.056, "median_distance_angstrom": 2.603}, "Te": {"number": 0.139, "median_distance_angstrom": 2.791}}}, "spectrum": {"note": "Near and below the gap it includes the defect states that so fast a quench leaves.", "photon_energy_ev": [0.5, 1.0, 1.5, 2.0, 2.5, 3.0, 3.5, 4.0], "epsilon_2": [0.004, 0.619, 3.788, 8.806, 12.074, 13.533, 13.605, 13.156]}, "notes_on_the_results": {"remarks": ["Cell 1 gave no response to a field. Its Born charges missed their sum rule by over 0.1 e an atom, as a stalled run's can, and it is left out.", "Cell 2 gave no response to a field. Its Born charges missed their sum rule by over 0.1 e an atom, as a stalled run's can, and it is left out.", "Cell 4 gave no response to a field. The electrons didn't reach self-consistency.", "HSE06's highest filled and lowest empty levels at Γ, which may be a defect's, lie 0.88, 0.96, 1.26, 1.11 eV apart in the cells. It puts the six levels on each side of the gap 0.37 eV further apart, on average, than r²SCAN does.", "The cells' own indices are 3.747, 3.707, 3.474, 3.527, and those cells' mean density is 4.999 g/cm³."]}, "run_times": ["melt and quench on a learned NEP in LAMMPS, and an anneal on PET-MAD-S 1.6, 6 runs (99 to 101 atoms): 1,649 to 1,862 s each on 4 vCPUs (AMD EPYC).", "r²SCAN+rVV10 relaxation in VASP, 6 runs (99 to 101 atoms): 368 to 2,104 s each on 16 vCPUs (AMD EPYC, Intel Xeon).", "r²SCAN response to a field in VASP, 3 runs (99 to 101 atoms): 1,541 to 5,439 s each on 16 vCPUs (AMD EPYC, Intel Xeon).", "r²SCAN+rVV10 elastic constants in VASP, 6 runs (99 to 101 atoms): 744 to 1,152 s each on 16 vCPUs (AMD EPYC, Intel Xeon).", "HSE06 levels in VASP, 4 runs (99 to 101 atoms): 158 to 258 s each on 16 vCPUs (AMD EPYC, Intel Xeon).", "r²SCAN optical spectrum in VASP, 4 runs (99 to 101 atoms): 404 to 1,031 s each on 16 vCPUs (AMD EPYC, Intel Xeon).", "r²SCAN+rVV10 force constants in VASP (99 atoms): 457 s on 16 vCPUs (AMD EPYC).", "r²SCAN response to a field in VASP, with no result: 4,656 s on 16 vCPUs (Intel Xeon)."]}